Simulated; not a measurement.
{"step": "HCOOH* → HCOO* + H*", "face": "Pt(111)", "about": "Part of a network of reactions for the thermal atomic layer deposition of Pt on itself. The slab was cut from the crystal at rev-vdW-DF2's lattice (a = 3.954 Å), and is 6.8 Å thick, with its lowest 50% of atoms held. In rev-vdW-DF2's tests of this slab with Cl, CO and an adatom, a finer k-mesh than the energies' moved an energy of adsorption by up to 0.02 eV (1.5%), a wider cell (where the site was the same) by 0.03 eV (1.7%), and more held layers by 0.04 eV (2.7%), where the percentages are of those energies' mean size.", "method": "Plane-wave PAW DFT in our DFT code. rev-vdW-DF2 made the structures and vibrations, from starts that learned potentials proposed, and r²SCAN+rVV10, optB88-vdW and RPBE are single points on those structures. optB88-vdW is close kin to rev-vdW-DF2, so their agreement shows little, and RPBE has no dispersion, so it binds large fragments too weakly. A star marks what is adsorbed. Each fragment is alone in its cell on a clean face, where a film that grows is crowded and rough. Energies are electronic, with no zero-point energy unless they say so. The slab is Pt76, with its lowest 38 atoms held, in a cell of 1.29 nm² by 25 Å, with a dipole correction. Its k-mesh is 2×2 shifted for structures and 3×3 shifted for energies, which are extrapolated from a Gaussian smearing of 0.2 eV. Each energy had a search for lower electronic states. rev-vdW-DF2's also tested for a magnet, and the other methods have spin only where it found one. Wavenumbers are with the slab held still, so by the reduced mass the stretch of a bond to one of its atoms is too low, by up to about half where that atom is much the lighter. Reactants and products are each at their lowest found, and apart, from runs that aren't among those timed here. Free molecules and solids were relaxed in rev-vdW-DF2 too, in cells and meshes of their own, and each method has one cutoff for them and the slab. Atoms count as bonded within 1.22 times the sum of their covalent radii plus 0.1 Å, and hollows of different stacking aren't told apart.", "search": "The learned potential PET-MAD began 18 scans and 40 guesses with the bonds half made, and refined the lowest, which it also tried at 24 other places. Another learned potential climbed from 32 copies of the lowest tops. DFT tried 2 of the lowest paths, and a lower one may exist. Moves between sites and conformers are taken to be faster than the step. One calculator jumped between all these structures, which is the likely cause of any warning on its trajectory's energy.", "known_errors": ["Against 15 barriers of small molecules on Ru, Rh, Ir and NiAl, derived from measurements (three are those of functionals that match molecular beams, one of them RPBE), the mean absolute error was 0.41 eV (46% of the mean size) in rev-vdW-DF2, 0.50 (55%) in r²SCAN+rVV10, 0.35 (39%) in optB88-vdW and 0.16 (18%) in RPBE. On average rev-vdW-DF2 put the 7 from the gas 0.56 eV (77%) too low, the 5 splittings on the surface 0.29 eV (31%) too low and the 3 recombinations 0.28 eV (22%) too high. In rev-vdW-DF2, 29 differences between them of over 0.2 eV (0.87 on average) were 58% off, and 86% had the right sign. So rev-vdW-DF2 missed our pass mark (0.2 eV and 25%, with differences under 50% off and 85% right in sign). RPBE met it. Trends between faces are barely tested. No measured case had a halogen, a precursor or a large ligand, or was on Mo or a silicide.", "A random 162 steps were searched again on PET-MAD alone, about three times as hard and from another seed. In rev-vdW-DF2 its top was over 0.1 eV lower (about 14% of a typical barrier) in 24, and that much higher in 11. Only 10 of the lower ones were converged saddles that lead to the products, and those were at most 0.5 eV lower.", "As a test of the program alone, VASP made r²SCAN+rVV10 single points on the same structures for 1099 steps of smaller fragments without spin. Its barriers differed from our DFT code's by a mean 0.004 eV (0.6% of their mean size), and by at most 0.03."], "outcome": "The top is a saddle that was converged on DFT's forces, with a negative curvature along its mode. DFT relaxations from its two sides gave the structures before and after it. Those could stop at 0.05 eV/Å, so either may be a shelf and no true minimum.", "top_above_the_reactants_eV": {"rev-vdW-DF2": 0.52, "r²SCAN+rVV10": 0.5, "optB88-vdW": 0.52, "RPBE": 0.61, "range": "0.11 eV, 20% of their mean size (0.02 eV without RPBE)"}, "top_above_the_free_molecule_eV": {"rev-vdW-DF2": -0.09, "r²SCAN+rVV10": -0.32, "optB88-vdW": -0.12, "RPBE": 0.65, "range": "0.97 eV, 329% of their mean size (0.23 eV without RPBE)", "signs": "differ, but only by RPBE's"}, "reaction_energy_eV": {"rev-vdW-DF2": -0.11, "r²SCAN+rVV10": -0.3, "optB88-vdW": -0.06, "RPBE": 0.12, "range": "0.42 eV, 285% of their mean size (0.24 eV without RPBE)", "signs": "differ, but only by RPBE's"}, "rates": {"about": "By transition-state theory, at kT/h over the highest in free energy of the top and the two sides, with no tunnelling, diffusion or count of equivalent paths. Where two fragments meet, a constant is per site, and is to be multiplied by both coverages. The adsorbate's atoms vibrate harmonically on a rigid slab, with imaginary modes and those under 50 cm⁻¹ raised to that, which understates the entropy of what is loosely bound.", "°C": [200, 300, 400], "forward": {"rev-vdW-DF2_zero_point_change_to_the_top_eV": -0.13, "rev-vdW-DF2_prefactor_over_the_top_at_300_°C_per_s": "2.4e+12", "log10_rate_constant_per_s": {"rev-vdW-DF2": [8.2, 8.9, 9.5], "r²SCAN+rVV10": [8.4, 9.2, 9.7], "optB88-vdW": [8.2, 9.0, 9.5], "RPBE": [7.3, 8.2, 8.9], "range": [1.1, 1.0, 0.8], "range_without_RPBE": [0.2, 0.3, 0.2]}}, "backward": {"rev-vdW-DF2_zero_point_change_to_the_top_eV": -0.01, "rev-vdW-DF2_prefactor_over_the_top_at_300_°C_per_s": "2.0e+13", "log10_rate_constant_per_s": {"rev-vdW-DF2": [6.6, 7.8, 8.6], "r²SCAN+rVV10": [4.8, 6.3, 7.4], "optB88-vdW": [7.2, 8.3, 9.1], "RPBE": [8.1, 9.1, 9.7], "range": [3.3, 2.8, 2.3], "range_without_RPBE": [2.4, 2.0, 1.7]}}, "from_the_gas": {"about": "Of an ideal gas that is trapped at every collision, and then either leaves or takes this step, on 15 sites a nm².", "collisions_per_site_and_s_at_10_Pa": [12000.0, 11000.0, 10000.0], "log10_chance_per_collision": {"rev-vdW-DF2": [-2.1, -2.3, -2.4], "r²SCAN+rVV10": [-0.1, -0.5, -0.8], "optB88-vdW": [-1.7, -2.0, -2.2], "RPBE": [-9.9, -8.8, -8.0], "range": [9.8, 8.3, 7.2], "range_without_RPBE": [2.0, 1.8, 1.6]}}}, "in_rev-vdW-DF2": {"apart": {"HCOOH*": "O to 1 Pt", "H*": "H to 3 Pt", "HCOO*": "O to 1 Pt (×2)"}, "along_the_path": {"before": {"eV_against_the_top_on_the_structures_mesh": -0.53, "parting_O4–H5_Å": 1.03, "bonded": "O to 1 Pt"}, "top": {"eV_against_the_top_on_the_structures_mesh": 0.0, "parting_O4–H5_Å": 1.7, "bonded": "O to 1 Pt; H to 1 Pt"}, "after": {"eV_against_the_top_on_the_structures_mesh": -0.57, "parting_O4–H5_Å": 2.97, "bonded": "O to 1 Pt (×2); H to 1 Pt"}}, "at_the_top": {"bonds_to_the_slab_Å": {"O1–Pt(s)": [2.08], "H5–Pt(s)": [1.59]}, "own_bonds_Å": {"O1–C2": 1.29, "C2–H3": 1.11, "C2–O4": 1.24}, "bader_charge_e": -0.27, "bader_charges_e": {"O1": -1.02, "C2": 1.58, "H3": 0.09, "O4": -1.09, "H5": 0.18}, "work_function_eV": {"clean": 5.95, "with_it": 5.78}, "d_band_centre_of_the_bonded_atoms_when_clean_eV": -2.18, "largest_move_of_a_slab_atom_Å": 0.1, "wavenumbers_cm-1": "279i 66 96 137 204 304 348 568 744 961 1238 1295 1481 1864 2888", "structure_Å": "O1 0.00 0.00 2.16; C2 -1.00 0.08 2.97; H3 -0.67 0.24 4.01; O4 -2.22 0.00 2.73; H5 -2.47 -1.20 1.56; Pt(s) -0.17 -0.12 0.10; Pt(s) -2.43 -1.79 0.08"}}, "notes": ["No barrier was sought between the gas and its adsorbed state."], "run_times": ["a search for a fragment's poses with the learned potential PET-MAD (81 atoms): 864 s on 16 vCPUs (Intel Xeon).", "a search for a step's saddles with the learned potential PET-MAD (81 atoms): 1,360 s on 16 vCPUs (AMD EPYC).", "rev-vdW-DF2 search for a saddle and its ends in our DFT code, with the learned potential PET-MAD choosing the steps (81 atoms): 803 s on 16 vCPUs (AMD EPYC).", "rev-vdW-DF2 relaxation of a slab in our DFT code (76 atoms): 85 s on 16 vCPUs (Intel Xeon).", "rev-vdW-DF2 single point on a slab in our DFT code, with a search for lower electronic states, 3 runs (76 to 81 atoms): 26 to 651 s each on 16 vCPUs (AMD EPYC).", "r²SCAN+rVV10 single point on a slab in our DFT code, with a search for lower electronic states, 2 runs (76 to 81 atoms): 201 to 294 s each on 16 vCPUs (AMD EPYC).", "optB88-vdW single point on a slab in our DFT code, with a search for lower electronic states, 2 runs (76 to 81 atoms): 106 to 135 s each on 16 vCPUs (AMD EPYC, Intel Xeon).", "RPBE single point on a slab in our DFT code, with a search for lower electronic states, 2 runs (76 to 81 atoms): 88 to 99 s each on 16 vCPUs (AMD EPYC, Intel Xeon).", "searches for saddles and their ends with a learned potential, and not DFT (81 atoms): 9 s on one shared H100.", "rev-vdW-DF2 force constants of an adsorbate by finite differences in our DFT code (81 atoms): 1,258 s on 16 vCPUs (Intel Xeon)."]}